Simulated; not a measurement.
{"formula": "Ba2LaIr", "space_group": "R3m", "property": "plasma frequency and Fermi velocity", "method": {"name": "r²SCAN", "program": "The DFT code and BoltzTraP2 26.3.1", "known_error": "In our tests on 28 metals, its plasma frequencies missed the measured ones by 13% in the median and were mostly too high, most of all in the magnets Fe and FeSn, at 1.7 and 2.6 times the measured."}, "notes": ["BoltzTraP2 interpolated the bands from 1008 irreducible k-points. The sums over the Fermi surface are at 300 K, without spin–orbit coupling. The plasma frequency is Drude's, unscreened. All electrons are taken to have one mean free path λ, which isn't calculated. Correlations that make electrons heavier are left out.", "These are the figures of the magnetic order that is given, and can change much with that order.", "The remaining notes are on the crystal's structure and ground state.", "r²SCAN can give a metal moments that are too large, or that the real one lacks, and can choose the wrong order."], "values": {"plasma_frequency_eV": 1.75, "rms_fermi_velocity_1e5_m_per_s": 3.0, "resistivity_times_mean_free_path_1e-16_ohm_m2": 50.8, "lowest_plasma_frequency_eV": 1.63, "highest_plasma_frequency_eV": 1.97, "resistivity_times_mean_free_path_along_best_axis_1e-16_ohm_m2": 43.9, "resistivity_times_mean_free_path_along_worst_axis_1e-16_ohm_m2": 55.1, "spin_polarisation_of_current_percent": 17}, "structure": {"cell": {"a": 4.389, "c": 32.425}, "sites": [["Ba", "3a", 0, 0, 0], ["Ba", "3a", 0, 0, 0.2103], ["La", "3a", 0, 0, 0.4298], ["Ir", "3a", 0, 0, 0.7244]], "relaxed_in": "r²SCAN", "starting_structure": "a calculated one from the Alexandria database"}, "ground_state": {"method": "r²SCAN", "program": "dft", "energy_above_hull_meV_per_atom": 81, "magnetic_order": "ferromagnetic", "kind_of_order_is_decided_in_this_method": false}, "notes_on_the_results": {"notes": ["The plasma frequency is 1.63 eV in the ab plane and 1.97 along c, with a root mean square of 1.75.", "The resistivity times λ is 55.1 × 10⁻¹⁶ Ω m² in the ab plane and 43.9 along c, with a harmonic mean of 50.8.", "The mean plasma frequency is 1.34 eV for the majority spin and 1.13 eV for the minority spin, which add in squares. In these sums the two spins have 0.30 and 0.28 states per eV and atom, with root-mean-square velocities of 3.19 and 2.78 × 10⁵ m/s. With one relaxation time, the current's spin polarisation is 17%, in favour of the majority spin."]}, "run_times": {"this_property": ["r²SCAN single point with band energies, 7 runs (4 atoms, 1,250 k-points, spin-polarised): from 62 s (bands at 60 k-points) to 1.8 min (bands at 130 k-points) on 16 vCPUs (Intel Xeon), summing to 9.8 min.", "BoltzTraP2, band interpolation and Boltzmann transport, 4 runs (4 atoms, 7 bands): from 2 s (60 irreducible k-points) to 8 s (1,008 irreducible k-points) on 4 vCPUs (AMD EPYC), summing to 16 s.", "Together these used 2.6 vCPU-hours."]}}